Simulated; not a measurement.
{"formula": "NaVO3", "space_group": "Pnma", "property": "electric field gradients and quadrupole couplings", "method": {"name": "r²SCAN", "program": "dft", "known_error": "In our tests on 74 crystals, 83 quadrupole couplings of various elements lay typically 10% from the measured ones, and within 25% four times in five, though small ones can be far off."}, "notes": ["The gradients are for atoms at rest. Vzz is the tensor's principal value of largest size. A coupling is the size of eQVzz/h, for the isotope's tabulated quadrupole moment Q (Stone, IAEA, INDC(NDS)-0833, 2021). A site's number counts its element's sites in the structure's order.", "The remaining notes are on the crystal's structure and ground state.", "A real form can lie above another if it is made at high pressure or temperature. DFT can also misrank two forms, as r²SCAN puts rutile above anatase, and hcp Co above bcc.", "In a chromate or an alkali metal's vanadate, the gap in r²SCAN can be too wide, as four were by 15 to 23% in our tests."], "caution": "Some of these results are doubtful; see the notes after them.", "values": {"sites": {"Na": {"Vzz_1e21_V_per_m2": 0.59, "asymmetry": 0.72, "Vzz_axis": "at 48° to its shortest bond (to O)", "isotope": "23Na", "quadrupole_coupling_size_MHz": 1.49, "highest_NQR_line_MHz": 0.806}, "V": {"Vzz_1e21_V_per_m2": -3.7, "asymmetry": 0.51, "isotope": "51V", "quadrupole_coupling_size_MHz": 4.65, "highest_NQR_line_MHz": 0.97}, "O1": {"Vzz_1e21_V_per_m2": 4.4, "asymmetry": 0.89, "isotope": "17O", "quadrupole_coupling_size_MHz": 2.72, "highest_NQR_line_MHz": 0.732}, "O2": {"Vzz_1e21_V_per_m2": -3.45, "asymmetry": 0.85, "isotope": "17O", "quadrupole_coupling_size_MHz": 2.13, "highest_NQR_line_MHz": 0.578}, "O3": {"Vzz_1e21_V_per_m2": -3.24, "asymmetry": 0.5, "isotope": "17O", "quadrupole_coupling_size_MHz": 2.01, "highest_NQR_line_MHz": 0.576}}}, "structure": {"cell": {"a": 14.3, "b": 3.591, "c": 5.336}, "sites": [["Na", "4c", 0.1722, 0.25, 0.1171], ["V", "4c", 0.4142, 0.25, 0.0749], ["O", "4c", 0.0524, 0.25, 0.4997], ["O", "4c", 0.3152, 0.25, 0.9128], ["O", "4c", 0.3893, 0.25, 0.373]], "relaxed_in": "r²SCAN", "starting_structure": "a measured one from the Crystallography Open Database"}, "ground_state": {"method": "r²SCAN", "program": "dft", "energy_above_hull_meV_per_atom": 10, "magnetic_order": "none"}, "notes_on_the_results": {"notes": ["Where the asymmetry is near 1, Vzz's sign and axis say little.", "The remaining notes are on the crystal's structure and ground state.", "The crystal lies 10 meV per atom above another structure of this formula, one from the Materials Project in space group C2/c."]}, "run_times": {"this_property": ["r²SCAN single point with electric field gradients (20 atoms, 140 k-points): 20 s on 4 vCPUs (AMD EPYC)."]}}